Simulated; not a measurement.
{"formula": "K2NaScCl6", "space_group": "P2_1/c", "property": "effective masses", "method": {"name": "r²SCAN+rVV10 without spin–orbit coupling or phonons, as the bare bands' conductivity masses, averaged over each edge's carriers at 300 K", "program": "The DFT code and BoltzTraP2 26.3.1"}, "notes": ["A carrier's mass is the harmonic mean over directions.", "The distance to the next band is the least at one k-point, among the states within 0.1 eV of the edge.", "A density-of-states mass gives the effective density of states at 300 K, and can lie under the conductivity mass where a band isn't parabolic.", "Coordinates of k are in the reciprocal axes of the conventional cell.", "The remaining notes are on the crystal's structure and ground state.", "The gap of a halide in r²SCAN+rVV10 is typically 25 to 35% too narrow, by our tests."], "caution": "Some of these results are doubtful; see the notes after them.", "values": {"electron_mass_mₑ": 13, "electron_masses_by_direction_mₑ": {"at 8° from the normal to the ab plane": 10, "along b": 12, "at 8° from a": 21}, "electron_density_of_states_mass_mₑ": 10, "effective_density_of_conduction_states_at_300_K_per_cm3": 8.5e+20, "conduction_bottom_at": "Γ", "distance_to_the_next_conduction_band_eV": 0.0, "hole_mass_mₑ": 16, "hole_masses_by_direction_mₑ": {"at 18° from the normal to the bc plane": 13, "at 18° from c": 16, "along b": 19}, "hole_density_of_states_mass_mₑ": 22, "effective_density_of_valence_states_at_300_K_per_cm3": 2.6e+21, "valence_top_at": "zone-boundary point k = (0.5, 0.5, −0.5)", "distance_to_the_next_valence_band_eV": 0.0}, "structure": {"cell": {"a": 6.998, "b": 7.322, "c": 12.307, "beta": 124.93}, "sites": [["K", "4e", 0.2719, 0.0689, 0.7503], ["Na", "2a", 0, 0, 0], ["Sc", "2d", 0.5, 0, 0.5], ["Cl", "4e", 0.1759, 0.0162, 0.2614], ["Cl", "4e", 0.2521, 0.6871, 0.0428], ["Cl", "4e", 0.3592, 0.2141, 0.0427]], "relaxed_in": "r²SCAN+rVV10", "starting_structure": "a calculated one from the Open Quantum Materials Database"}, "ground_state": {"method": "r²SCAN+rVV10", "program": "dft", "energy_above_hull_meV_per_atom": 0, "magnetic_order": "none"}, "notes_on_the_results": {"notes": ["Two bands meet at the valence top, to within 5 meV.", "The interpolation failed our checks on a uniform k-mesh of 96 points, so these masses are from one of 294, with any finer points near the band edges.", "The remaining notes are on the crystal's structure and ground state.", "Learned potentials relaxed some other structures of this formula and put them higher, and DFT didn't calculate them, so one may still be lower."], "on_the_method": {"known_error": "We have no test on bands as narrow as its electrons' and holes', whose masses depend strongly on the functional, and whose real carriers often hop as small polarons."}}, "run_times": {"this_property": ["r²SCAN+rVV10 single point with band energies, 11 runs (20 atoms, 24 k-points): from 7 s (bands at 33 k-points) to 47 s (bands at 320 k-points) on 16 vCPUs, summing to 4.6 min.", "r²SCAN+rVV10 single point with band energies, 2 runs (20 atoms, 24 k-points, bands at 1 k-point): 19 to 25 s each on 4 vCPUs (Intel Xeon).", "BoltzTraP2, band interpolation and Boltzmann transport (20 atoms, 19 bands, 486 irreducible k-points): 6 s on 4 vCPUs (Intel Xeon).", "BoltzTraP2, band interpolation and Boltzmann transport (20 atoms, 19 bands, 1,414 irreducible k-points): 81 s on 32 vCPUs (Intel Xeon).", "Together these used 2.0 vCPU-hours."]}}